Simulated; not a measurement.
{"formula": "La6PaO12", "space_group": "R-3", "property": "electric field gradients and quadrupole couplings", "method": {"name": "r²SCAN", "program": "dft", "known_error": "In our tests on 74 crystals, none a known magnet or with a U, 83 quadrupole couplings lay typically 10% from the measured ones, but small ones can be far off, and in four salts with nearly degenerate d orbitals Fe's Mössbauer splittings were mostly 1.6 to 3 times too large."}, "notes": ["The gradients are for atoms at rest. Vzz is the tensor's principal value of largest size. A coupling is the size of eQVzz/h, for the isotope's tabulated quadrupole moment Q (Stone, IAEA, INDC(NDS)-0833, 2021). A site's number counts its element's sites in the structure's order.", "Spin–orbit coupling is left out, which can move the gradients at and beside Pa. In our tests it moved some heavy elements' by next to nothing, and Bi's in Bi₂Se₃ by over half.", "The gradients are those of the magnetic state, whose order, uneven filling of the orbitals or slight distortion can give a site a gradient or an asymmetry that the structure's symmetry forbids. Where it makes a site's atoms differ, the largest is given. An NQR line leaves out the hyperfine field of that order, which would split it.", "The remaining notes are on the crystal's structure and ground state.", "Few compounds of Pa have been made, so a missing competing phase is likelier than usual.", "Without a U, r²SCAN can turn an insulating oxide or halide with moments into a metal.", "r²SCAN can give a metal moments that are too large, or that the real one lacks, and can choose the wrong order."], "caution": "Some of these results are doubtful; see the notes after them.", "structure": {"cell": {"a": 10.545, "c": 9.957}, "sites": [["La", "18f", 0.0482, 0.2572, 0.6513], ["Pa", "3a", 0, 0, 0], ["O", "18f", 0.0368, 0.2245, 0.4009], ["O", "18f", 0.0398, 0.1984, 0.8938]], "relaxed_in": "r²SCAN", "starting_structure": "a calculated one from the Alexandria database"}, "values": {"sites": {"La": {"Vzz_1e21_V_per_m2": -9.85, "asymmetry": 0.91, "Vzz_axis": "at 28° to its shortest bond (to O)", "isotope": "139La", "quadrupole_coupling_size_MHz": 49.1, "highest_NQR_line_MHz": 9.57}, "Pa": {"Vzz_1e21_V_per_m2": null}, "O1": {"Vzz_1e21_V_per_m2": 1.9, "asymmetry": 0.36, "isotope": "17O", "quadrupole_coupling_size_MHz": 1.17, "highest_NQR_line_MHz": 0.344}, "O2": {"Vzz_1e21_V_per_m2": 1.2, "asymmetry": 0.94, "isotope": "17O", "quadrupole_coupling_size_MHz": 0.743, "highest_NQR_line_MHz": 0.198}}}, "ground_state": {"method": "r²SCAN", "program": "dft", "energy_above_hull_meV_per_atom": 27, "magnetic_order": "ferromagnetic"}, "notes_on_the_results": {"notes": ["In 10²¹ V/m², Vzz comes out as +70.0 (asymmetry 0.00) at Pa. That isn't given as a value, since the f shell may be partly filled, and this calculation can't be relied on for which of its orbitals are filled.", "At O1 and O2, a coarser mesh of k-points may change the gradient by up to a quarter, or by 0.04 × 10²¹ V/m² where it is small.", "Where the asymmetry is near 1, Vzz's sign and axis say little.", "The remaining notes are on the crystal's structure and ground state.", "The ground state's Fermi level lies less than 0.1 eV below a gap of about 3.7 eV, with 1 hole between them for every 19 atoms.", "Spin–orbit coupling takes the ground state's largest spin moment from 0.15 to 0.08 μB."]}, "run_times": {"this_property": ["r²SCAN single point with electric field gradients, 2 runs (19 atoms, spin-polarised): 79 s (7×7×7 k-mesh) and 2.1 min (686 k-points) on 16 vCPUs (Intel Xeon)."]}}